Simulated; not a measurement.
{"formula": "Mg4Pd2AgAu", "space_group": "R-3m", "property": "orbital make-up of the electronic states", "method": {"name": "r²SCAN, with Löwdin's projections of the states", "program": "our DFT code", "known_error": "In our tests on 61 crystals, our DFT code and VASP agreed within 0.05 eV on a centre and 1 point on a share nine times in ten, but another choice of orbitals often changes a share by 10 to 60% of itself, and typically moves a centre by 0.1 eV, or by 0.3 for an early metal's d and 0.7 for a metal's p."}, "notes": ["Our DFT code projects the states on free atoms' orbitals, made orthogonal by Löwdin's method, and our own script averages over energy, so counts and shares are approximate.", "A shell's centre is the mean energy of the middle 80% of its filled states, over all its element's atoms, and its marks are the means around their 10% and 90% points. Its count includes its share of the bonds, so a formally empty shell has one too.", "Energies are from the Fermi level, and states are counted down to −12 eV. A shell may have gaps between its marks, so its centre is a mean and needn't be a level. Weight in a distant band can pull a mark far out, and the centre too.", "Densities of states are of both spins, and are converged to about 5%, except beside narrow peaks and in dips. Those at the Fermi level are averaged over about 0.1 eV, so beside a steep edge they take in its tail.", "These states are calculated without spin–orbit coupling, which would split Au 5d."], "caution": "Some of these results are doubtful; see the notes after them.", "structure": {"cell": {"a": 4.552, "c": 22.31}, "sites": [["Mg", "6c", 0, 0, 0.1263], ["Mg", "6c", 0, 0, 0.3762], ["Pd", "6c", 0, 0, 0.2517], ["Ag", "3a", 0, 0, 0], ["Au", "3b", 0, 0, 0.5]], "relaxed_in": "r²SCAN", "starting_structure": "a calculated one from the Alexandria database"}, "values": {"filled_shells": {"Pd 4d": {"electrons_per_atom": 9.7, "centre_eV": -3.0, "lower_mark_eV": -4.3, "upper_mark_eV": -2.1}, "Ag 4d": {"electrons_per_atom": 9.9, "centre_eV": -5.48, "lower_mark_eV": -5.9, "upper_mark_eV": -4.5}, "Au 5d": {"electrons_per_atom": 9.8, "centre_eV": -5.23, "lower_mark_eV": -5.8, "upper_mark_eV": -3.9}}, "states_at_the_fermi_level_per_eV_per_atom": 0.33, "mean_states_per_eV_per_atom_in_ranges_from_the_fermi_level": {"−1.5 to 0 eV": 0.32, "−0.3 to 0 eV": 0.33, "0 to 0.3 eV": 0.31, "0 to 1.5 eV": 0.27}, "shares_at_the_fermi_level_percent": {"Pd 4d": 12, "Au 5d": 2, "Ag 4d": 1, "the rest": 84}, "states_at_the_fermi_level_per_eV_per_atom_of_its_element": {"Pd 4d": 0.16, "Ag 4d": 0.034, "Au 5d": 0.057}}, "ground_state": {"method": "r²SCAN", "program": "our DFT code", "energy_above_hull_meV_per_atom": 12, "magnetic_order": "none"}, "notes_on_the_results": {"notes": ["Within 1.5 eV of the Fermi level the density of states, per eV and atom and averaged over about 0.1 eV, is highest (0.38) at −1.10 eV. Within 1.5 eV of the Fermi level it is lowest (0.22) at the lower end of that range.", "The rest of the states lies in shells that aren't named, such as most elements' outer s, or in no orbital, as between the atoms. At the Fermi level it is so large that the named shells are a poor description. Most metals' empty p shells aren't projected on, so their neighbours' counts and shares take in part of that weight."]}, "run_times": {"this_property": ["Our DFT code, r²SCAN single point with density of states (8 atoms, 9×9×9 k-mesh, 17×17×17 k-mesh for the density of states): 26 s on 16 vCPUs (AMD EPYC)."]}}